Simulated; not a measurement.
{"formula": "PdPt4Sb", "space_group": "P-1", "property": "relaxed structure and formation energy", "method": {"name": "r²SCAN", "program": "our DFT code", "known_error": "On alloys and other crystals with few anions or none in our tests, it missed measured formation enthalpies by 0.05 eV per atom and volumes by 1.5% on average. Its competing phases and elements may have used any of our builds. Put on one zero, their energies agreed within 0.13 meV per atom in nine of ten, but about one magnetic run in fifty ended in another state."}, "notes": ["A learned potential took the relaxation's first steps, and DFT finished it. No distortion of lower symmetry was looked for, except any that an order of spins or orbitals brings, so the crystal may be unstable against one.", "The values with spin–orbit coupling rest on a further run, with no atom moved. All the others leave it out. In our tests on six compounds, our DFT code and VASP differed by 0.01 eV per atom on average in the coupling's effect on the formation energy.", "The hull is built from a list of measured and predicted phases of these elements, in the same method. Most of those were relaxed by a learned potential and then loosely by DFT, which in a few left the potential's cell as it was.", "In our tests the cohesive energies of 22 transition metals missed by 0.4 eV per atom on average, and a compound carries its elements' errors in proportion.", "The states at the Fermi level are averaged over about 0.1 eV.", "A label such as Pt1 counts that element's sites, in the structure's order.", "The formation energy is relative to fcc Pd (ferromagnetic in r²SCAN, unlike the real metal; the moments lower that metal by about 10 meV per Pd atom), fcc Pt and rhombohedral Sb.", "Our list of phases has no other structure of this formula, so none was compared."], "structure": {"cell": {"a": 4.928, "b": 6.293, "c": 6.482, "alpha": 83.03, "beta": 82.65, "gamma": 78.89}, "sites": [["Pd", "2i", 0.1248, 0.4674, 0.2893], ["Pt", "2i", 0.1341, 0.1252, 0.6332], ["Pt", "2i", 0.1014, 0.7817, 0.9499], ["Pt", "2i", 0.365, 0.6965, 0.5472], ["Pt", "2i", 0.4017, 0.3534, 0.8815], ["Sb", "2i", 0.3556, 0.049, 0.2409]], "relaxed_in": "r²SCAN", "before_relaxation": {"source": "a calculated one from the Alexandria database", "space_group": "P-1", "cell": {"a": 4.893, "b": 6.317, "c": 6.564, "alpha": 85.01, "beta": 82.31, "gamma": 82.22}, "sites": [["Pd", "2i", 0.126, 0.4615, 0.2861], ["Pt", "2i", 0.1291, 0.1275, 0.6314], ["Pt", "2i", 0.1343, 0.7907, 0.9549], ["Pt", "2i", 0.3706, 0.6991, 0.5422], ["Pt", "2i", 0.3764, 0.3729, 0.8762], ["Sb", "2i", 0.354, 0.0468, 0.2342]]}}, "values": {"formation_energy_eV_per_atom": -0.12, "energy_above_hull_meV_per_atom": 93, "cohesive_energy_eV_per_atom": 5.01, "band_gap_eV": 0.0, "states_at_fermi_level_per_eV_per_atom": 0.72, "unenhanced_sommerfeld_coefficient_mJ_per_K2_per_mol_of_atoms": 1.69, "density_g_per_cm3": 17.21, "volume_Å3_per_atom": 16.22, "magnetic_order": "none", "formation_energy_with_spin_orbit_eV_per_atom": -0.093, "band_gap_with_spin_orbit_eV": 0.0, "states_at_fermi_level_with_spin_orbit_per_eV_per_atom": 0.72, "dimensions_of_bonding": 3, "is_polar": false, "nearest_neighbours_Å": {"Pt–Pt": 2.67, "Pt–Sb": 2.68, "Pd–Sb": 2.7}, "neighbours": {"Pd": "1 Sb at 2.70 Å, 10 Pt at 2.71 to 2.92 Å and 1 Pd at 2.89 Å [cuboctahedron]", "Pt1": "3 Sb (1 at 2.70, 1 at 2.73 and 1 at 2.83 Å), 2 Pd at 2.71 and 2.90 Å and 7 Pt at 2.81 to 3.04 Å [cuboctahedron]", "Pt2": "3 Sb (1 at 2.68, 1 at 3.12 and 1 at 3.18 Å), 7 Pt at 2.75 to 2.88 Å and 2 Pd at 2.77 and 2.79 Å [cuboctahedron]", "Pt3": "7 Pt at 2.67 to 2.95 Å, 2 Sb at 2.79 and 2.87 Å and 3 Pd (1 at 2.81, 1 at 2.83 and 1 at 2.84 Å) [cuboctahedron]", "Pt4": "2 Sb at 2.75 and 2.85 Å, 7 Pt at 2.75 to 2.91 Å and 3 Pd (1 at 2.83 and 2 at 2.92 Å) [cuboctahedron]", "Sb": "10 Pt at 2.68 to 3.18 Å and 1 Pd at 2.70 Å"}, "shortest_distances_of_other_pairs_Å": {"Sb–Sb": 3.34}, "lowest_mixture_of_other_formulas": [{"formula": "Pt", "share_of_atoms": 0.406}, {"formula": "Pt5Sb2", "space_group": "Cmcm", "share_of_atoms": 0.365, "formation_energy_eV_per_atom": -0.302, "structure_is_by_analogy": true}, {"formula": "Pd8Sb3", "space_group": "R-3c", "share_of_atoms": 0.229, "formation_energy_eV_per_atom": -0.45, "structure_is_from": "the Materials Project"}], "energy_above_that_mixture_meV_per_atom": 93}, "notes_on_the_results": {"notes": ["No lower state came from starting with parallel or opposed spins."]}, "run_times": {"relaxation_and_ground_state": ["The learned potential PET-MAD, first guess at the structure, which DFT may not use (12 atoms): 16 s on 4 vCPUs (AMD EPYC).", "Our DFT code, r²SCAN single point (12 atoms, 45 k-points, spin-polarised): 28 s on 4 vCPUs (Intel Xeon).", "Our DFT code, r²SCAN single point, 14 runs (12 atoms): from 6 s (168 k-points, light settings) to 33 s (168 k-points, spin-polarised, light settings) on 16 vCPUs, summing to 5.0 min.", "Our DFT code, r²SCAN relaxation (12 atoms, 200 k-points, 8 steps): 30 s on 16 vCPUs (Intel Xeon).", "Our DFT code, r²SCAN single point with band energies (12 atoms, 240 k-points, bands at 594 k-points): 61 s on 16 vCPUs (Intel Xeon).", "Our DFT code, r²SCAN single point with density of states (12 atoms, 96 k-points, 768-point k-mesh for the density of states): 21 s on 16 vCPUs (Intel Xeon).", "Our DFT code, r²SCAN+SOC single point with density of states (12 atoms, 96 k-points, 768-point k-mesh for the density of states): 2.1 min on 16 vCPUs (Intel Xeon).", "Together these used 2.4 vCPU-hours."]}}